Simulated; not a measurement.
{"step": "Al(iPr-amd)(C2H5)2* → Al(C2H5)2* + iPr-amd*", "abbreviations": {"iPr-amd": "N,N'-diisopropylacetamidinate, C8H17N2"}, "face": "θ-CuAl₂(101)", "about": "Part of a network of reactions for the thermal atomic layer deposition of CuAl2 on itself. The slab was cut from the crystal at rev-vdW-DF2's lattice (a = 6.044, c = 4.870 Å), and is 6.3 Å thick, with its lowest 42% of atoms held and Al and Cu outermost. In rev-vdW-DF2 its surface energy is 20% above that of the lowest face that was tried, (001), at chemical potentials midway between those of the film's equilibria with its two neighbouring solids. In rev-vdW-DF2's tests of this slab with Cl, CO and an adatom, a finer k-mesh than the energies' moved an energy of adsorption by up to 0.03 eV (2.5%), a wider cell (where the site was the same) by 0.01 eV (1.1%), and more held layers by 0.11 eV (10.4%), where the percentages are of those energies' mean size. By rev-vdW-DF2's static energies this ending would take up more Al even at the film's Al-poor limit, so a lone fragment here binds to a face that would probably be partly covered. The film is taken to be this form of the crystal, though it may grow in another, or be amorphous.", "method": "Plane-wave PAW DFT in our DFT code. rev-vdW-DF2 made the structures and vibrations, from starts that learned potentials proposed, and r²SCAN+rVV10, optB88-vdW and RPBE are single points on those structures. optB88-vdW is close kin to rev-vdW-DF2, so their agreement shows little, and RPBE has no dispersion, so it binds large fragments too weakly. A star marks what is adsorbed. Each fragment is alone in its cell on a clean face, where a film that grows is crowded and rough. Energies are electronic, with no zero-point energy unless they say so. The slab is Al64Cu32, with its lowest 40 atoms held, in a cell of 1.88 nm² by 25 Å, with a dipole correction. Its k-mesh is 2×2 shifted for structures and 2×2 shifted for energies, which are extrapolated from a Gaussian smearing of 0.2 eV. Each energy had a search for lower electronic states. rev-vdW-DF2's also tested for a magnet, and the other methods have spin only where it found one. Wavenumbers are with the slab held still, so by the reduced mass the stretch of a bond to one of its atoms is too low, by up to about half where that atom is much the lighter. Reactants and products are each at their lowest found, and apart, from runs that aren't among those timed here. Free molecules and solids were relaxed in rev-vdW-DF2 too, in cells and meshes of their own, and each method has one cutoff for them and the slab. Atoms count as bonded within 1.22 times the sum of their covalent radii plus 0.1 Å, and hollows of different stacking aren't told apart.", "search": "The learned potential PET-MAD began 32 scans, and refined the lowest, which it also tried at 24 other places. Another learned potential climbed from 32 copies of the lowest tops. DFT tried 3 of the lowest paths, and a lower one may exist. Moves between sites and conformers are taken to be faster than the step. One calculator jumped between all these structures, which is the likely cause of any warning on its trajectory's energy.", "known_errors": ["Against 15 barriers of small molecules on Ru, Rh, Ir and NiAl, derived from measurements (three are those of functionals that match molecular beams, one of them RPBE), the mean absolute error was 0.41 eV (46% of the mean size) in rev-vdW-DF2, 0.50 (55%) in r²SCAN+rVV10, 0.35 (39%) in optB88-vdW and 0.16 (18%) in RPBE. On average rev-vdW-DF2 put the 7 from the gas 0.56 eV (77%) too low, the 5 splittings on the surface 0.29 eV (31%) too low and the 3 recombinations 0.28 eV (22%) too high. In rev-vdW-DF2, 29 differences between them of over 0.2 eV (0.87 on average) were 58% off, and 86% had the right sign. So rev-vdW-DF2 missed our pass mark (0.2 eV and 25%, with differences under 50% off and 85% right in sign). RPBE met it. Trends between faces are barely tested. No measured case had a halogen, a precursor or a large ligand, or was on Mo or a silicide.", "In all 26 whole reactions that were checked against tabulated enthalpies (of metal halides, carbonyls and RuO₄), all four methods put the way from the gaseous precursor to the film too far uphill, by a mean 1.6 to 1.9 eV a molecule (47% to 57% of the mean size). Their spread doesn't show this error, and how it's shared among the steps is unknown.", "A random 162 steps were searched again on PET-MAD alone, about three times as hard and from another seed. In rev-vdW-DF2 its top was over 0.1 eV lower (about 14% of a typical barrier) in 24, and that much higher in 11. Only 10 of the lower ones were converged saddles that lead to the products, and those were at most 0.5 eV lower.", "As a test of the program alone, VASP made r²SCAN+rVV10 single points on the same structures for 1099 steps of smaller fragments without spin. Its barriers differed from our DFT code's by a mean 0.004 eV (0.6% of their mean size), and by at most 0.03."], "outcome": "The top is a saddle that was converged on DFT's forces, with a negative curvature along its mode. DFT relaxations from its two sides gave the structures before and after it. Those could stop at 0.05 eV/Å, so either may be a shelf and no true minimum.", "top_above_the_reactants_eV": {"rev-vdW-DF2": 0.14, "r²SCAN+rVV10": 0.07, "optB88-vdW": 0.16, "RPBE": 0.17, "range": "0.10 eV, 74% of their mean size (0.09 eV without RPBE)"}, "top_above_the_free_molecule_eV": {"rev-vdW-DF2": -0.93, "r²SCAN+rVV10": -1.11, "optB88-vdW": -1.08, "RPBE": 1.2, "range": "2.31 eV, 214% of their mean size (0.18 eV without RPBE)", "signs": "differ, but only by RPBE's"}, "reaction_energy_eV": {"rev-vdW-DF2": -0.04, "r²SCAN+rVV10": -0.14, "optB88-vdW": 0.04, "RPBE": -0.3, "range": "0.34 eV, 262% of their mean size (0.18 eV without RPBE)", "signs": "differ"}, "rates": {"about": "By transition-state theory, at kT/h over the highest in free energy of the top and the two sides, with no tunnelling, diffusion or count of equivalent paths. Where two fragments meet, a constant is per site, and is to be multiplied by both coverages. The adsorbate's atoms vibrate harmonically on a rigid slab, with imaginary modes and those under 50 cm⁻¹ raised to that, which understates the entropy of what is loosely bound.", "°C": [200, 300, 400], "forward": {"rev-vdW-DF2_zero_point_change_to_the_top_eV": -0.02, "rev-vdW-DF2_prefactor_over_the_top_at_300_°C_per_s": "1.1e+13", "log10_rate_constant_per_s": {"rev-vdW-DF2": [11.7, 12.0, 12.1], "r²SCAN+rVV10": [12.4, 12.6, 12.7], "optB88-vdW": [11.5, 11.8, 12.0], "RPBE": [11.4, 11.7, 11.9], "range": [1.0, 0.9, 0.8], "range_without_RPBE": [0.9, 0.8, 0.7]}}, "backward": {"rev-vdW-DF2_zero_point_change_to_the_top_eV": 0.03, "rev-vdW-DF2_prefactor_over_the_top_at_300_°C_per_s": "6.5e+10", "log10_rate_constant_per_s": {"rev-vdW-DF2": [8.6, 9.0, 9.2], "r²SCAN+rVV10": [8.2, 8.6, 8.9], "optB88-vdW": [9.2, 9.5, 9.6], "RPBE": [5.6, 6.5, 7.1], "range": [3.6, 3.0, 2.5], "range_without_RPBE": [1.0, 0.9, 0.7]}}, "from_the_gas": {"about": "Of an ideal gas that is trapped at every collision, and then either leaves or takes this step, on 15 sites a nm².", "collisions_per_site_and_s_at_10_Pa": [5400.0, 4900.0, 4500.0], "log10_chance_per_collision": {"rev-vdW-DF2": [0.0, -0.2, -0.9], "r²SCAN+rVV10": [0.0, 0.0, -0.1], "optB88-vdW": [0.0, 0.0, -0.2], "RPBE": [-21.0, -18.6, -16.9], "range": [21.0, 18.6, 16.8], "range_without_RPBE": [0.0, 0.2, 0.8]}}}, "in_rev-vdW-DF2": {"apart": {"Al(iPr-amd)(C2H5)2*": "Al to 1 Al and 1 Cu; C to 1 Al; N to 1 Al (×2)", "Al(C2H5)2*": "Al to 1 Al and 1 Cu", "iPr-amd*": "C to 1 Al; N to 1 Al and 1 Cu; N to 1 Al"}, "along_the_path": {"before": {"eV_against_the_top_on_the_structures_mesh": -0.15, "parting_Al1–N21_Å": 2.11, "bonded": "Al to 1 Al and 1 Cu; C to 1 Al; N to 1 Al (×2)"}, "top": {"eV_against_the_top_on_the_structures_mesh": 0.0, "parting_Al1–N21_Å": 2.86, "bonded": "Al to 1 Al and 1 Cu; C to 1 Al; N to 1 Al (×2)"}, "after": {"eV_against_the_top_on_the_structures_mesh": -0.09, "parting_Al1–N21_Å": 3.73, "bonded": "Al to 1 Al and 1 Cu; C to 1 Al; N to 1 Al; N to 1 Al and 1 Cu"}}, "at_the_top": {"bonds_to_the_slab_Å": {"Al1–Cu(s)": [2.44], "Al1–Al(s)": [2.96], "C20–Al(s)": [2.44], "N21–Al(s)": [2.02], "N32–Al(s)": [1.99]}, "own_bonds_Å": {"Al1–C2": 1.99, "C2–C5": 1.54, "Al1–C9": 2.01, "C9–C12": 1.54, "C16–C20": 1.5, "C20–N21": 1.35, "N21–C22": 1.48, "C22–C24": 1.53, "C22–C28": 1.54, "C20–N32": 1.33, "N32–C33": 1.47, "C33–C35": 1.53, "C33–C39": 1.53}, "bader_charge_e": -0.51, "bader_charges_e": {"Al1": 1.96, "C2": -0.64, "C5": 0.03, "C9": -0.67, "C12": 0.03, "C16": 0.02, "C20": 0.96, "N21": -1.35, "C22": 0.34, "C24": 0.01, "C28": 0.02, "N32": -1.35, "C33": 0.35, "C35": 0.01, "C39": 0.01}, "work_function_eV": {"clean": 4.58, "with_it": 3.91}, "d_band_centre_of_the_bonded_atoms_when_clean_eV": -3.3, "largest_move_of_a_slab_atom_Å": 0.48, "wavenumbers_cm-1": "64i 34 39 53 54 63 65 80 91 100 113 120 125 133 142 148 164 175 179 190 203 213 224 239 245 248 264 265 306 309 327 363 391 417 433 466 508 578 586 591 595 603 681 773 789 858 888 895 896 904 910 920 921 924 930 968 978 984 1008 1058 1088 1105 1124 1128 1144 1153 1156 1198 1206 1213 1281 1283 1311 1319 1342 1346 1350 1355 1358 1366 1368 1375 1389 1394 1419 1420 1423 1428 1430 1434 1439 1441 1443 1445 1449 1450 1458 1462 1486 2824 2865 2874 2897 2909 2914 2934 2934 2937 2947 2949 2951 2962 2963 2967 2977 2992 2997 3000 3002 3004 3010 3012 3019 3040 3046 3097", "structure_Å": "Al1 0.00 0.00 1.98; C2 -1.33 -0.24 3.44; H3 -0.86 0.11 4.38; H4 -1.54 -1.31 3.59; C5 -2.65 0.50 3.21; H6 -3.38 0.34 4.02; H7 -2.50 1.59 3.12; H8 -3.14 0.18 2.27; C9 1.61 1.12 2.41; H10 1.79 1.79 1.55; H11 2.55 0.53 2.50; C12 1.40 1.98 3.67; H13 2.23 2.68 3.83; H14 1.31 1.37 4.58; H15 0.48 2.58 3.59; C16 -0.18 -3.83 4.20; H17 0.51 -3.24 4.81; H18 -1.19 -3.72 4.61; H19 0.10 -4.89 4.29; C20 -0.14 -3.41 2.76; N21 0.87 -2.72 2.18; C22 2.24 -2.67 2.73; H23 2.82 -2.19 1.92; C24 2.83 -4.06 2.95; H25 2.41 -4.55 3.83; H26 3.92 -3.99 3.09; H27 2.66 -4.71 2.07; C28 2.42 -1.81 4.00; H29 1.73 -0.96 4.02; H30 3.45 -1.41 4.02; H31 2.29 -2.39 4.92; N32 -1.10 -3.67 1.87; C33 -2.42 -4.23 2.18; H34 -2.86 -4.39 1.17; C35 -3.35 -3.26 2.90; H36 -3.42 -2.30 2.37; H37 -4.36 -3.68 2.95; H38 -3.02 -3.05 3.93; C39 -2.40 -5.61 2.85; H40 -3.37 -6.11 2.68; H41 -2.24 -5.55 3.93; H42 -1.61 -6.25 2.41; Cu(s) -0.72 -0.49 -0.30; Al(s) -0.85 2.00 -0.02; Al(s) -0.10 -2.78 0.41"}}, "notes": ["Whatever has over nine atoms other than H is in a wider cell than the rest. Each energy is taken against its own cell's clean slab.", "In RPBE the reactant lies above the free molecule at this structure, so that method's rates here mean little.", "No barrier was sought between the gas and its adsorbed state."], "run_times": ["a search for a fragment's poses with the learned potential PET-MAD (138 atoms): 1,518 s on 16 vCPUs (AMD EPYC).", "a search for a step's saddles with the learned potential PET-MAD (138 atoms): 3,652 s on 16 vCPUs (Intel Xeon).", "rev-vdW-DF2 search for a saddle and its ends in our DFT code, with the learned potential PET-MAD choosing the steps (138 atoms): 1,887 s on 16 vCPUs (Intel Xeon).", "rev-vdW-DF2 relaxation of a slab in our DFT code (96 atoms): 142 s on 16 vCPUs (Intel Xeon).", "rev-vdW-DF2 single point on a slab in our DFT code, with a search for lower electronic states, 3 runs (96 to 138 atoms): 40 to 250 s each on 16 vCPUs (Intel Xeon).", "r²SCAN+rVV10 single point on a slab in our DFT code, with a search for lower electronic states, 2 runs (96 to 138 atoms): 120 to 136 s each on 16 vCPUs (AMD EPYC, Intel Xeon).", "optB88-vdW single point on a slab in our DFT code, with a search for lower electronic states, 2 runs (96 to 138 atoms): 31 to 74 s each on 16 vCPUs (AMD EPYC).", "RPBE single point on a slab in our DFT code, with a search for lower electronic states, 2 runs (96 to 138 atoms): 27 to 113 s each on 16 vCPUs (AMD EPYC, Intel Xeon).", "searches for saddles and their ends with a learned potential, and not DFT (138 atoms): 36 s on one shared H100.", "rev-vdW-DF2 force constants of an adsorbate by finite differences in our DFT code, 7 runs (138 atoms): 665 to 2,013 s each on 16 vCPUs (AMD EPYC, Intel Xeon)."]}